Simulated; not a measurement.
{"formula": "Cs3RuBr7", "space_group": "P4/mbm", "property": "magnetic ground state among collinear orders", "method": {"name": "r²SCAN+rVV10", "program": "dft", "known_error": "On insulators without a U in our tests, it told rightly whether a magnet has a net moment or is an antiferromagnet in 124 of 135, missed measured ordered moments by 0.4 μB on average, and gave an order to 9 of 22 that really have none. Its competing phases and elements may have used any of our builds. Put on one zero, their energies agreed within 0.13 meV per atom in nine of ten, but about one magnetic run in fifty ended in another state."}, "notes": ["The moments are spins alone, and a site's is that within a sphere whose radius is about 0.4 of its atom's shortest bond. That holds only a third to three quarters of a 4d or 5d ion's spin.", "A label such as Br3 counts that element's sites, in the structure's order.", "Without a U, the gap in r²SCAN+rVV10 of a compound with moments on an open d shell can be several times too narrow."], "caution": "Some of these results are doubtful; see the notes after them.", "structure": {"cell": {"a": 10.381, "c": 7.41}, "sites": [["Cs", "2a", 0, 0, 0], ["Cs", "4h", 0.1765, 0.6765, 0.5], ["Ru", "2d", 0, 0.5, 0], ["Br", "2b", 0, 0, 0.5], ["Br", "4g", 0.1702, 0.6702, 0], ["Br", "8k", 0.3807, 0.8807, 0.2372]], "relaxed_in": "r²SCAN+rVV10", "starting_structure": "a calculated one from the Alexandria database"}, "values": {"magnetic_order": "antiferromagnetic", "kind_of_order_is_decided_in_this_method": true, "net_moment_μB_per_formula_unit": 0.0, "site_moments_μB": {"Ru": [1.41, -1.41], "Br3": [0.04, -0.04]}, "list_of_orders": [{"order": "the ground state's order (spins opposed in none of the Ru–Ru pairs at 7.34 Å and all at 7.41 Å)", "energy_meV_per_magnetic_atom": -4.2}, {"order": "spins opposed in half of the Ru–Ru pairs at 7.34 Å and all at 7.41 Å", "energy_meV_per_magnetic_atom": -3.8}, {"order": "spins opposed in all of the Ru–Ru pairs at 7.34 Å and all at 7.41 Å", "energy_meV_per_magnetic_atom": -0.1}, {"order": "parallel spins", "energy_meV_per_magnetic_atom": 0}]}, "ground_state": {"method": "r²SCAN+rVV10", "program": "dft", "energy_above_hull_meV_per_atom": 47}, "notes_on_the_results": {"notes": ["By their coarse meshes of k-points, the list's energies can be several meV off.", "Spins are parallel out to 7.34 Å, and opposed in all of the Ru–Ru pairs at 7.41 Å and in none at 10.38 Å. The spins form alternating (001) layers, 7.4 Å apart. With its spins parallel, the net moment is 2.00 μB per formula unit, which counts the spin outside the spheres too.", "This is the lowest state found from seven collinear starts. The list's distances and energies, per Ru, are from rougher runs with fewer k-points, on the structure relaxed from parallel spins. With the full k-points, and relaxed only where that promised a gain, this state lies 4.0 meV per Ru below parallel spins. Relaxing this order promised next to no gain, so its structure is the one to which the parallel start relaxed. The list leaves out further states, from +1.9 up.", "The ground state leaves out spin–orbit coupling, which is strong on Ru, and can change or remove the moments, and with them the order and any gap."]}}